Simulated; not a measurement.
{"formula": "ZnIn2S4", "space_group": "P-3m1", "property": "orbital make-up of the electronic states", "method": {"name": "r²SCAN+rVV10, with Löwdin's projections of the states", "program": "our DFT code", "known_error": "In our tests on 61 crystals, our DFT code and VASP agreed within 0.05 eV on a centre and 1 point on a share nine times in ten, but another choice of orbitals often changes a share by 10 to 60% of itself, and typically moves a centre by 0.1 eV, or by 0.3 for an early metal's d and 0.7 for a metal's p."}, "notes": ["Our DFT code projects the states on free atoms' orbitals, made orthogonal by Löwdin's method, and our own script averages over energy, so counts and shares are approximate.", "A shell's centre is the mean energy of the middle 80% of its filled states, over all its element's atoms, and its marks are the means around their 10% and 90% points. Its count includes its share of the bonds, so a formally empty shell has one too.", "In our tests against measurement (in arXiv:1505.05245 and arXiv:2007.11150), r²SCAN put the d states of Zn and Cd 1.6 to 3.2 eV too high.", "Energies are from the valence-band top, and states are counted down to −17 eV. A shell may have gaps between its marks, so its centre is a mean and needn't be a level. Weight in a distant band can pull a mark far out, and the centre too.", "The shares of the highest filled and the lowest empty state are means over any states that are degenerate with them. Those within 0.3 eV can differ, since a flatter band nearby can outweigh that state.", "The rest of the states lies in shells that aren't named, such as most elements' outer s, or in no orbital, as between the atoms. Most metals' empty p shells aren't projected on, so their neighbours' counts and shares take in part of that weight.", "These states are calculated without spin–orbit coupling, which would split In 5p."], "caution": "The crystal's structure or ground state is in some doubt; see the notes after the results.", "values": {"filled_shells": {"Zn 3d": {"electrons_per_atom": 10.0, "centre_eV": -6.02, "lower_mark_eV": -6.4, "upper_mark_eV": -5.1}, "In 5s": {"electrons_per_atom": 0.9, "centre_eV": -6.86, "lower_mark_eV": -13.5, "upper_mark_eV": -4.0}, "In 5p": {"electrons_per_atom": 1.5, "centre_eV": null, "lower_mark_eV": null, "upper_mark_eV": -2.3}, "S 3p": {"electrons_per_atom": 4.8, "centre_eV": -2.86, "lower_mark_eV": -5.8, "upper_mark_eV": -0.9}}, "shares_within_0.3_eV_of_the_valence_band_top_percent": {"S 3p": 90, "Zn 3d": 6, "In 5p": 1, "In 5s": 1, "the rest": 2}, "shares_within_0.3_eV_of_the_conduction_band_bottom_percent": {"In 5s": 40, "S 3p": 33, "In 5p": 8, "the rest": 19}, "shares_of_the_highest_filled_state_percent": {"S 3p": 91, "Zn 3d": 5, "In 5p": 1, "In 5s": 1, "the rest": 2}, "shares_of_the_lowest_empty_state_percent": {"In 5s": 45, "S 3p": 27, "In 5p": 7, "the rest": 22}}, "structure": {"cell": {"a": 3.883, "c": 24.776}, "sites": [["Zn", "2d", "1/3", "2/3", 0.0421], ["In", "2c", 0, 0, 0.2316], ["In", "2d", "1/3", "2/3", 0.6068], ["S", "2d", "1/3", "2/3", 0.1835], ["S", "2d", "1/3", "2/3", 0.4388], ["S", "2d", "1/3", "2/3", 0.703], ["S", "2d", "1/3", "2/3", 0.9384]], "relaxed_in": "r²SCAN+rVV10", "starting_structure": "a calculated one from the Materials Project"}, "ground_state": {"method": "r²SCAN+rVV10", "program": "our DFT code", "energy_above_hull_meV_per_atom": 83, "magnetic_order": "none"}, "notes_on_the_results": {"notes": ["Part of In 5p lies far down, among the s bands, which pull its lower mark down to −13.6 eV, and can pull its centre too, which comes out at −6.50 eV, so neither is given as a value.", "The remaining notes are on the crystal's structure and ground state.", "The crystal's relaxation moved far from the starting structure.", "The crystal lies 83 meV per atom above another structure of this formula, one from the Materials Project in space group Fd-3m.", "At its size, the gap in r²SCAN+rVV10 is typically 20 to 40% too narrow, by our tests, and can be under half the real one."]}, "run_times": {"this_property": ["Our DFT code, r²SCAN+rVV10 single point with density of states (14 atoms, 243 k-points, 867-point k-mesh for the density of states): 20 s on 16 vCPUs (AMD EPYC)."]}}